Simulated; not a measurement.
{"formula": "RaCrF4", "space_group": "I4/mcm", "property": "effective masses", "method": {"name": "r²SCAN+U without spin–orbit coupling or phonons, as the bare bands' conductivity masses, averaged over each edge's carriers at 300 K", "program": "The DFT code and BoltzTraP2 26.3.1"}, "notes": ["A carrier's mass is the harmonic mean over directions.", "The distance to the next band is the least at one k-point, among the states within 0.1 eV of the edge.", "The moments are held in their order, which a real crystal may have lost at 300 K. Another order, even of nearly the same energy, can halve or double a heavy mass.", "Values are capped at 50 mₑ. A heavier mass is only rough, and the interpolation's noise can make it far too light.", "These masses can depend strongly on the U, and with the same U two codes differed by a quarter in one of our tests. Real carriers in such a crystal may hop as small polarons, which are left out.", "Coordinates of k are in the reciprocal axes of the conventional cell.", "The remaining notes are on the crystal's structure and ground state.", "Nearly all the compounds of Ra from which the hull is built are copies of like elements' compounds, so a missing competing phase is likelier than usual.", "In our tests on five chlorides and bromides, the gap in r²SCAN with a U was up to 1.5 eV too narrow. We have tested no fluoride, whose gap may be several eV too narrow.", "r²SCAN+U can choose the wrong magnetic order, or give one to a crystal that really has none."], "caution": "Some of these results are doubtful; see the notes after them.", "values": {"electron_mass_mₑ": 0.64, "electron_masses_by_direction_mₑ": {"in the ab plane": 0.67, "along c": 0.59}, "electron_density_of_states_mass_mₑ": 0.63, "effective_density_of_conduction_states_at_300_K_per_cm3": 1.3e+19, "conduction_bottom_at": "Γ", "distance_to_the_next_conduction_band_of_its_spin_eV": 0.48, "hole_mass_mₑ": 37, "hole_masses_by_direction_mₑ": {"in the ab plane": 27, "along c": "over 50"}, "hole_density_of_states_mass_mₑ": 26, "effective_density_of_valence_states_at_300_K_per_cm3": 3.3e+21, "valence_top_at": "near k = (0.27, 0.27, 1)", "distance_to_the_next_valence_band_of_its_spin_eV": 0.06}, "structure": {"cell": {"a": 6.179, "c": 11.374}, "sites": [["Ra", "4a", 0, 0, 0.25], ["Cr", "4d", 0, 0.5, 0], ["F", "16l", 0.1605, 0.6605, 0.1204]], "relaxed_in": "r²SCAN+U (U = 1 eV on Cr)", "starting_structure": "a calculated one, made by putting other elements into a structure from the Materials Project or the Crystallography Open Database, with its cell estimated from like compounds, by learned potentials and a fit to DFT's volumes"}, "ground_state": {"method": "r²SCAN+U", "program": "dft", "energy_above_hull_meV_per_atom": 68, "magnetic_order": "antiferromagnetic", "kind_of_order_is_decided_in_this_method": false}, "notes_on_the_results": {"notes": ["The valence band comes within 0.02 eV of its top at a point near k = (0.27, 0.27, 1) too.", "Holes, whose edge lies at a point near k = (0.27, 0.27, 1): 27.0 mₑ in the ab plane and 130 along c, with a harmonic mean of 36.6. Their band comes within 0.02 eV of that edge at a point near k = (0.27, 0.27, 1). Their density-of-states mass, with all bands and valleys, is 26.1 mₑ. At the edge's own wavevector, the next band of its spin lies 0.15 eV lower. Among the states within 0.1 eV of the edge, that vertical distance falls to about 0.06 eV.", "The remaining notes are on the crystal's structure and ground state.", "The lowest calculated mixture of competing phases rests on the fitted energy of Cr, with which that metal's compounds are usually off by 0.1 eV for each of its atoms, and seldom by over 0.3. Alloys and other metal-rich compounds of Cr are left out in r²SCAN+U, and one of them might lower the mixture.", "The magnetic order is undecided, since the lowest states are too close to rank with confidence.", "The gap depends on the order: in r²SCAN+U and on the same k-points, another state, with a net moment of 4.0 μB per formula unit, has a gap that is 0.31 eV narrower."], "on_the_method": {"known_error": "We have no test on magnets or on bands as narrow as its holes', whose masses depend strongly on the functional and the U, and whose real carriers often hop as small polarons."}}, "run_times": {"this_property": ["r²SCAN+U single point with band energies, 6 runs (12 atoms, 200 k-points, spin-polarised): from 13 s (bands at 48 k-points) to 86 s (bands at 320 k-points) on 16 vCPUs, summing to 3.2 min.", "BoltzTraP2, band interpolation and Boltzmann transport (12 atoms, 10 bands, 294 irreducible k-points): 6 s on 4 vCPUs (AMD EPYC).", "Together these used 52 vCPU-minutes."]}}